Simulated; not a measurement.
{"formula": "GdMnO3", "space_group": "Pnma", "property": "relaxed structure and ground state", "method": {"name": "rev-vdW-DF2", "program": "VASP 6.6.1", "in_general": "The crystal is relaxed with density functional theory in VASP, a plane-wave PAW code, using rev-vdW-DF2, a nonlocal van der Waals functional, with spin. DFT starts from a learned potential's guess (PET-MAD or PET-OMat) where that lies near the starting structure, and from the starting structure too where the guess goes far. A few collinear magnetic orders are tried wherever a moment survives, and the relaxation keeps the starting symmetry unless such an order lowers it. All this is at 0 K, for perfectly ordered crystals, without zero-point energy, spin–orbit coupling or a Hubbard U. VASP gives the energies, forces and stresses, and our own optimiser moves the atoms and the cell, with the stress corrected for the finite cutoff.", "caveats": ["This functional's exchange is a GGA's, which makes a magnetic insulator's gap far too narrow, or closes it. In our test rev-vdW-DF2 gave NiCl₂ 1.0 eV, where HSE06 gave 4.2.", "The ground state's runs didn't search the filling of the open d or f shell, so a state of lower energy, perhaps with a gap, may have been missed."]}, "notes": ["This functional's exchange is a GGA's, which makes a magnetic insulator's gap far too narrow, or closes it. In our test rev-vdW-DF2 gave NiCl₂ 1.0 eV, where HSE06 gave 4.2."], "values": {"volume_Å3_per_atom": 11.41, "density_g_per_cm3": 7.57, "formation_energy_eV_per_atom": -2.796, "band_gap_eV": 0.0, "magnetic_order": "ferrimagnetic", "net_spin_moment_μB_per_formula_unit": 3.0, "largest_atomic_spin_moment_μB": 6.77}, "structure": {"cell": {"a": 5.656, "b": 7.593, "c": 5.314}, "sites": [["Gd", "4c", 0.0702, 0.25, 0.4828], ["Mn", "4a", 0, 0, 0], ["O", "4c", 0.4711, 0.25, 0.5995], ["O", "8d", 0.1937, 0.5509, 0.7005]], "relaxed_in": "rev-vdW-DF2", "starting_structure": "a measured one from the Crystallography Open Database", "before_relaxation": {"space_group": "Pnma", "cell": {"a": 5.866, "b": 7.431, "c": 5.318}, "sites": [["Gd", "4c", 0.0807, 0.25, 0.4834], ["Mn", "4a", 0, 0, 0], ["O", "4c", 0.471, 0.25, 0.603], ["O", "8d", 0.1754, 0.5508, 0.7057]]}}, "measured": ["Measured at an unlisted temperature: a = 5.866 Å, b = 7.431 Å and c = 5.318 Å (Mori et al., Materials Letters 54, 238, 2002; COD 1531806). The relaxed volume is 1.6% smaller. In the measured cell, the relaxed fractional coordinates put every atom within 0.12 Å of its measured place."], "notes_on_the_results": {"notes": ["Relaxed GdMnO₃: space group Pnma, 20 atoms in the primitive cell, 11.41 Å³ per atom, 7.57 g/cm³", "Neighbours: Gd has 8 O at 2.29 to 2.65 Å [1 more O at 3.14 Å]. Mn has 6 O (2 at 1.97, 2 at 1.98 and 2 at 2.07 Å) [MnO₆ octahedron]. O1 has 2 Mn at 1.98 Å (147° apart) and 2 Gd at 2.29 and 2.35 Å. O2 has 2 Mn at 1.97 and 2.07 Å (148° apart) and 3 Gd (1 at 2.34, 1 at 2.51 and 1 at 2.65 Å). The shortest Gd–Mn distance is 3.09 Å, Gd–Gd 3.76 Å and Mn–Mn 3.80 Å.", "Formation energy: −2.796 eV per atom, from hcp Gd (space group P6_3/mmc, antiferromagnetic in rev-vdW-DF2, unlike the real metal), antiferromagnetic γ-Mn (space group I4/mmm, not its usual form) and O₂ molecules.", "Magnetism: ferrimagnetic, with a net moment of 3.00 μB per formula unit (μ₀M = 0.613 T). Spins are opposed in all of the Gd–Mn pairs at 3.09 Å and in all at 3.22 Å. The pairs of Mn spins that O bridges at over 140° are Mn–O–Mn at 3.80 Å (147°) and 3.88 Å (148°). The moments within atomic spheres, whose radii are about 0.4 of each atom's shortest bond and so grow with it, are Gd 6.77, Mn −3.22, O1 −0.06, O2 −0.07 μB.", "This is the lowest state found from 42 collinear starts. On the structure relaxed from parallel spins, rougher runs with fewer k-points give the states these energies in meV per Gd or Mn atom, by the share of pairs that are opposed: this order (none of Mn–Mn at 3.82 Å, none at 3.87 Å, none of Gd–Gd at 3.75 Å, none at 3.89 Å and all of Gd–Mn at 3.10 Å), −28; none of Mn–Mn at 3.82 Å, none at 3.87 Å, half of Gd–Gd at 3.75 Å, half at 3.89 Å and 3/4 of Gd–Mn at 3.10 Å, −22; none of Mn–Mn at 3.82 Å, none at 3.87 Å, all of Gd–Gd at 3.75 Å, all at 3.89 Å and half of Gd–Mn at 3.10 Å, −15.0; parallel, 0; all of Mn–Mn at 3.82 Å, all at 3.87 Å, all of Gd–Gd at 3.75 Å, all at 3.89 Å and half of Gd–Mn at 3.10 Å, +64. With each relaxed and with the full k-points, this state lies 29 meV per Gd or Mn atom below parallel spins. The list leaves out further states, from −14.5 up.", "Band gap (rev-vdW-DF2): none, as the valence and conduction bands overlap, by at least 0.19 eV. The density of states at the Fermi level, averaged over about 0.1 eV, is 0.13 per eV per atom. Its spin polarisation is 99%, in favour of the minority spin. It is a half-metal: the majority spin has a gap of 2.71 eV, with the Fermi level 2.59 eV above the gap's lower edge."]}, "run_times": {"this_calculation": ["VASP, rev-vdW-DF2 single point, 46 runs (spin-polarised): from 3.5 min (20 atoms, 72 k-points, light settings) to 1.8 h (40 atoms, 32 k-points, light settings) on 32 vCPUs, summing to 18 h.", "The learned potential PET-OMat, finite-difference Hessian to precondition DFT's relaxation, 4 runs (20 atoms): 9 to 13 s each on 4 vCPUs (AMD EPYC), summing to 42 s.", "VASP, rev-vdW-DF2 relaxation, 4 runs (20 atoms, spin-polarised): from 26 min (200 k-points, 5 steps) to 30 min (96 k-points, 9 steps) on 32 vCPUs, summing to 1.9 h.", "VASP, rev-vdW-DF2 single point with band energies (20 atoms, 200 k-points, bands at 561 k-points, spin-polarised): 63 min on 32 vCPUs (AMD EPYC).", "Together these used 683 vCPU-hours."]}}